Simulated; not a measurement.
{"formula": "CePt4In", "space_group": "F-43m", "property": "surface energy and work function", "of": {"face": "(1 1 1)", "terminations": ["half a plane of In, with Pt at 0.54 Å beneath it as cut", "half a plane of In, with 3 Pt at 1.65 Å beneath it as cut"]}, "method": {"name": "r²SCAN on a slab", "program": "dft", "known_error": "In our r²SCAN tests, work functions were 0.2 eV too low on average and up to 0.7 (37 faces of 16 crystals), and five elements' mean surface energies within 21% of measurement; compounds' are untested."}, "notes": ["The slab has no spin, so any moment that Ce would take up at the face is left out.", "The surface stress is rough: in our test on one face of a metal, it went from 0.8 to 1.9 N/m with the mesh and the thickness.", "The cut leaves half of one plane on each side, and a face that ends in a whole plane can have very different values.", "The cut breaks 23.9 Pt–In (3.16 Å), 11.9 Ce–Pt (3.16 Å), 11.9 Pt–Pt (2.68 Å) and 8.0 Ce–In (3.30 Å) bonds per nm², for the two new faces together.", "The slab's two sides differ, so its energy and stress are their means, and any pair of numbers is in the order of the terminations.", "The slab is bare and stoichiometric. A learned potential (PET-OMat) chose its cut and starting positions, from which r²SCAN relaxed it, with its middle held. A reconstruction may have been missed, and no other thickness was tried.", "The values leave out spin–orbit coupling.", "The remaining notes are on the crystal's structure and ground state.", "r²SCAN leaves the 4f electron of trivalent Ce at the Fermi level, which can make an insulator a metal. A partly filled 4f shell has several states in r²SCAN, and a calculation can end in one that is up to 0.1 eV per atom above the lowest."], "caution": "The crystal's structure or ground state is in some doubt; see the notes after the results.", "structure": {"cell": {"a": 7.621}, "sites": [["Ce", "4a", 0, 0, 0], ["Pt", "16e", 0.6244, 0.6244, 0.6244], ["In", "4c", 0.25, 0.25, 0.25]], "relaxed_in": "r²SCAN", "starting_structure": "a calculated one from the Materials Project", "slab": {"atoms": 48, "thickness_A": 17.6, "surface_cell": {"a": 5.39, "b": 9.33, "gamma": 90.0}}}, "values": {"mean_surface_energy_J_per_m2": 1.44, "work_function_eV": [4.04, 4.42], "mean_tensile_surface_stress_averaged_over_directions_N_per_m": 1.8, "outer_atoms_move_out_from_slab_middle_A": [{"In": 0.08}, {"In": -0.23}]}, "ground_state": {"method": "r²SCAN", "program": "dft", "energy_above_hull_meV_per_atom": 7, "magnetic_order": "none", "kind_of_order_is_decided_in_this_method": false}, "notes_on_the_results": {"notes": ["Another cut of this face gives 1.47 J/m², as the mean of its two sides.", "Another cut of this face gives 1.43 J/m², as the mean of its two sides.", "The remaining notes are on the crystal's structure and ground state.", "A rougher run with a net moment of 1 μB held in the primitive cell lay 13.4 meV per atom lower, so a state with moments probably lies lower."]}, "run_times": {"this_property": ["The learned potential PET-OMat, first guess at the structure, which DFT may not use (6 atoms): 9 s on 4 vCPUs (AMD EPYC).", "The learned potential PET-OMat, screening and relaxations of candidate slabs, 3 runs (at most 112 atoms): from 88 s (1 face) to 4.5 min (7 faces) on 16 vCPUs (AMD EPYC), summing to 8.0 min.", "r²SCAN relaxation in a fixed cell, 6 runs (cell with vacuum): from 30 s (24 atoms, 49 k-points, 5 steps) to 4.2 min (48 atoms, 28 k-points, 7 steps) on 16 vCPUs (AMD EPYC), summing to 10 min.", "r²SCAN single point, 8 runs: from 30 s (24 atoms, 121 k-points, cell with vacuum) to 4.4 min (48 atoms, 66 k-points, cell with vacuum) on 16 vCPUs (AMD EPYC), summing to 16 min.", "r²SCAN single point, 2 runs (6 atoms): 90 s (1,815 k-points) and 3.0 min (2,200 k-points) on 4 vCPUs (AMD EPYC).", "Together these used 9.5 vCPU-hours.", "These runs were for 6 cuts of its faces together."]}}